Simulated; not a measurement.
{"formula": "K3Cr2P3S12", "space_group": "P2_1/c", "property": "a calculation that gave no result", "of": "relaxed structure and ground state", "method": {"name": "rVV10", "program": "VASP 6.6.1", "in_general": "The crystal is relaxed with density functional theory in VASP, a plane-wave PAW code, using rVV10, a nonlocal van der Waals functional, with spin. DFT starts from a learned potential's guess (PET-MAD or PET-OMat) where that lies near the starting structure, and from the starting structure too where the guess goes far. A few collinear magnetic orders are tried wherever a moment survives, and the relaxation keeps the starting symmetry unless such an order lowers it. All this is at 0 K, for perfectly ordered crystals, without zero-point energy, spin–orbit coupling or a Hubbard U. VASP gives the energies, forces and stresses, and our own optimiser moves the atoms and the cell, with the stress corrected for the finite cutoff."}, "notes": ["Its times may leave out other runs that it had begun."], "structure": {"relaxed_in": null, "starting_structure": "a measured one from the Crystallography Open Database", "before_relaxation": {"space_group": "P2_1/c", "cell": {"a": 9.733, "b": 12.061, "c": 19.311, "beta": 112.65}, "sites": [["K", "4e", 0.2, 0.1284, 0.203], ["K", "4e", 0.279, 0.0841, 0.551], ["K", "4e", 0.29, 0.1001, 0.886], ["Cr", "4e", 0.218, 0.7272, 0.781], ["Cr", "4e", 0.2227, 0.7207, 0.6046], ["P", "4e", 0.027, 0.1618, 0.354], ["P", "4e", 0.244, 0.7408, 0.462], ["P", "4e", 0.487, 0.6349, 0.746], ["S", "4e", 0.064, 0.6675, 0.665], ["S", "4e", 0.071, 0.628, 0.067], ["S", "4e", 0.091, 0.607, 0.253], ["S", "4e", 0.103, 0.668, 0.876], ["S", "4e", 0.115, 0.609, 0.474], ["S", "4e", 0.247, 0.1703, 0.387], ["S", "4e", 0.286, 0.123, 0.722], ["S", "4e", 0.358, 0.684, 0.399], ["S", "4e", 0.381, 0.56, 0.64], ["S", "4e", 0.383, 0.679, 0.062], ["S", "4e", 0.395, 0.703, 0.233], ["S", "4e", 0.411, 0.582, 0.832]]}}, "notes_on_the_results": {"notes": ["It was stopped before it finished."]}, "run_times": {"this_calculation": ["The learned potential PET-OMat, first guess at the structure, which DFT may not use (80 atoms): 22 s on 4 vCPUs (AMD EPYC).", "VASP, rVV10 single point, 39 runs (80 atoms): from 8.3 min (4 k-points, light settings) to 2.1 h (12 k-points, spin-polarised) on 32 vCPUs, summing to 25 h.", "The learned potential PET-OMat, finite-difference Hessian to precondition DFT's relaxation, 17 runs (80 atoms): 20 to 39 s each on 4 vCPUs, summing to 8.9 min.", "VASP, rVV10 relaxation, 16 runs (80 atoms): from 31 min (4 k-points, 3 steps) to 8.9 h (2 k-points, spin-polarised, 22 steps) on 32 vCPUs, summing to 69 h.", "VASP, rVV10 relaxation, unfinished, 2 runs (80 atoms, 6 k-points, spin-polarised): 10 h each on 32 vCPUs (AMD EPYC).", "VASP, rVV10 single point with band energies, unfinished (80 atoms, 12 k-points, spin-polarised): 10 h on 32 vCPUs (AMD EPYC).", "Together these used 3967 vCPU-hours."]}}